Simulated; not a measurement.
{"formula": "LiH2AsO4", "space_group": "Pna2_1", "property": "surface energy and band edges", "of": {"face": "(1 0 0)", "termination": "H (out of LiH2), with O at 0.48 Å, O at 1.90 Å, As at 2.04 Å, 2 O at 2.80 Å, LiH2 at 3.19 Å, LiH (out of LiH2) at 3.41 Å and O at 3.68 Å beneath it as cut"}, "method": {"name": "r²SCAN on a slab, with HSE06 for the band edges that are marked so", "program": "dft", "known_error": "In our tests on ten faces, ionisation energies were on average 0.4 eV off in HSE06 and 0.8 in r²SCAN, and up to 1.1 and 1.7 too low (MgO), and seven faces' affinities 0.3 and 0.4 eV off on average, and up to 0.9 and 1.2; the surface energy is untested."}, "notes": ["The band edges are the crystal's own, and leave out the face's states in the gap.", "The cut isn't flat, but goes round some atoms.", "The cut breaks 7.1 Li–O (1.95 Å) bonds per nm², besides 3.5 H–O (1.54 Å) contacts, for the two new faces together.", "The slab is bare and stoichiometric. A learned potential (PET-OMat) chose its cut and starting positions, from which r²SCAN relaxed it, with its middle held. A reconstruction may have been missed.", "The remaining notes are on the crystal's structure and ground state.", "The gap in r²SCAN is typically 20 to 30% too narrow, by our tests."], "structure": {"cell": {"a": 6.401, "b": 7.711, "c": 7.308}, "sites": [["Li", "4a", 0.0182, 0.2148, 0], ["H", "4a", 0.016, 0.8786, 0.0574], ["H", "4a", 0.0168, 0.3633, 0.3276], ["As", "4a", 0.1976, 0.5799, 0.1739], ["O", "4a", 0.0596, 0.0114, 0.5971], ["O", "4a", 0.0785, 0.3808, 0.2001], ["O", "4a", 0.0778, 0.691, 0.0097], ["O", "4a", 0.2191, 0.6864, 0.3694]], "relaxed_in": "r²SCAN", "starting_structure": "a measured one from the Crystallography Open Database", "slab": {"atoms": 96, "thickness_A": 19.2, "surface_cell": {"a": 7.31, "b": 7.71, "gamma": 90.0}}}, "values": {"surface_energy_J_per_m2": 0.42, "ionisation_energy_eV": 7.91, "electron_affinity_eV": 2.88, "ionisation_energy_hse06_eV": 8.8, "electron_affinity_hse06_eV": 2.49, "gap_at_face_eV": 4.57, "filled_surface_states_above_valence_top_eV": 0.45, "tensile_surface_stress_averaged_over_directions_N_per_m": 0.2, "outer_atoms_move_out_from_slab_middle_A": {"H": -0.01}}, "ground_state": {"method": "r²SCAN", "program": "dft", "energy_above_hull_meV_per_atom": 5, "magnetic_order": "none"}, "run_times": {"this_property": ["The learned potential PET-OMat, first guess at the structure, which DFT may not use (32 atoms): 16 s on 4 vCPUs (Intel Xeon).", "The learned potential PET-OMat, screening and relaxations of candidate slabs, 4 runs: from 3.9 min (at most 128 atoms, 1 face) to 19 min (at most 128 atoms, 12 faces) on 16 vCPUs, summing to 39 min.", "r²SCAN relaxation in a fixed cell, 2 runs (96 atoms, 6 k-points, cell with vacuum): 52 s (8 steps) and 1.7 min (13 steps) on 16 vCPUs (AMD EPYC).", "r²SCAN single point, 2 runs (96 atoms, 6 k-points, cell with vacuum): 21 to 27 s each on 16 vCPUs (AMD EPYC).", "r²SCAN single point, 2 runs (32 atoms): 14 s (30 k-points) and 30 s (36 k-points) on 4 vCPUs.", "r²SCAN relaxation in a fixed cell, 4 runs (cell with vacuum): from 39 s (64 atoms, 9 k-points, 9 steps) to 2.6 min (192 atoms, 6 k-points, 8 steps) on 16 vCPUs (AMD EPYC), summing to 5.4 min.", "r²SCAN single point, 7 runs: from 12 s (64 atoms, 4 k-points, cell with vacuum) to 1.8 min (192 atoms, 8 k-points, cell with vacuum) on 16 vCPUs (AMD EPYC), summing to 4.2 min.", "r²SCAN single point with band energies, 2 runs (cell with vacuum): 77 s (96 atoms, 9 k-points, bands at 20 k-points) and 4.2 min (192 atoms, 8 k-points, bands at 17 k-points) on 16 vCPUs (AMD EPYC).", "r²SCAN single point with band energies, 2 runs (32 atoms, bands at 1 k-point): 15 s (3×3×3 k-mesh) and 15 s (24 k-points) on 4 vCPUs (AMD EPYC).", "HSE06 single point, 3 runs: from 20 s (32 atoms, 3×3×3 k-mesh) to 89 s (128 atoms, 2 k-points, cell with vacuum) on 16 vCPUs (AMD EPYC), summing to 2.6 min.", "Together these used 16 vCPU-hours.", "These runs were for 4 cuts of its faces together."]}}